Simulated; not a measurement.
{"formula": "Zr3AuAl3", "space_group": "Cmcm", "property": "plasma frequency and Fermi velocity", "method": {"name": "r²SCAN", "program": "The DFT code and BoltzTraP2 26.3.1", "known_error": "In our tests on 28 metals, its plasma frequencies missed the measured ones by 13% in the median and were mostly too high, most of all in the magnets Fe and FeSn, at 1.7 and 2.6 times the measured."}, "notes": ["BoltzTraP2 interpolated the bands from 980 irreducible k-points. The sums over the Fermi surface are at 300 K, without spin–orbit coupling. The plasma frequency is Drude's, unscreened. All electrons are taken to have one mean free path λ, which isn't calculated. Correlations that make electrons heavier are left out."], "values": {"plasma_frequency_eV": 3.33, "rms_fermi_velocity_1e5_m_per_s": 3.86, "resistivity_times_mean_free_path_1e-16_ohm_m2": 17.7, "lowest_plasma_frequency_eV": 2.3, "highest_plasma_frequency_eV": 4.26, "resistivity_times_mean_free_path_along_best_axis_1e-16_ohm_m2": 10.9, "resistivity_times_mean_free_path_along_worst_axis_1e-16_ohm_m2": 37.7}, "structure": {"cell": {"a": 3.818, "b": 10.451, "c": 13.51}, "sites": [["Zr", "4c", 0, 0.0015, 0.25], ["Zr", "8f", 0, 0.2969, 0.5987], ["Au", "4a", 0, 0, 0], ["Al", "4c", 0, 0.2731, 0.25], ["Al", "8f", 0, 0.4173, 0.1002]], "relaxed_in": "r²SCAN", "starting_structure": "a calculated one from the Alexandria database"}, "ground_state": {"method": "r²SCAN", "program": "dft", "energy_above_hull_meV_per_atom": 79, "magnetic_order": "none"}, "notes_on_the_results": {"notes": ["The plasma frequency is 4.26 eV along a, 3.14 along b and 2.30 along c, with a root mean square of 3.33. On their own k-mesh, these sums have 0.55 states per eV and atom at the Fermi level.", "The resistivity times λ is 10.9 × 10⁻¹⁶ Ω m² along a, 19.5 along b and 37.7 along c, with a harmonic mean of 17.7."]}, "run_times": {"this_property": ["r²SCAN single point with band energies, 7 runs (14 atoms, 160 k-points): from 10 s (bands at 60 k-points) to 41 s (bands at 980 k-points) on 16 vCPUs (AMD EPYC), summing to 2.9 min.", "BoltzTraP2, band interpolation and Boltzmann transport, 4 runs (14 atoms, 11 bands): from 4 s (60 irreducible k-points) to 7 s (980 irreducible k-points) on 4 vCPUs (AMD EPYC), summing to 20 s.", "Together these used 47 vCPU-minutes."]}}